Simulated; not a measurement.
{"fragment": "I", "formula": "I", "covered_by": "Ni*, 9 in the cell, or 7.8 a nm²", "face": "NiSi(111)", "about": "Part of a network of reactions for the thermal atomic layer deposition of NiSi on itself. The slab was cut from the crystal at rev-vdW-DF2's lattice (a = 5.156, b = 3.364, c = 5.600 Å), and is 8.2 Å thick, with its lowest 57% of atoms held and Ni and Si outermost. In rev-vdW-DF2 it had the lowest surface energy, by only 1 to 3%, of 39 endings of 9 low-index faces that aren't polar, each in its smallest cell, at chemical potentials midway between those of the film's equilibria with its two neighbouring solids. In rev-vdW-DF2's tests of this slab with Cl, CO and an adatom, a finer k-mesh than the energies' moved an energy of adsorption by up to 0.01 eV (0.8%), a wider cell (where the site was the same) by 0.009 eV (0.7%), and more held layers by 0.03 eV (2.3%), where the percentages are of those energies' mean size.", "method": "Plane-wave PAW DFT in our DFT code. rev-vdW-DF2 made the structures and vibrations, from starts that learned potentials proposed, and r²SCAN+rVV10, optB88-vdW and RPBE are single points on those structures. optB88-vdW is close kin to rev-vdW-DF2, so their agreement shows little. RPBE has no dispersion, so it binds large fragments too weakly, to the slab and to each other. A star marks what is adsorbed. Energies are electronic, with no zero-point energy unless they say so. PET-MAD ran with D3 dispersion. The slab is Ni42Si48, with its lowest 51 atoms held, in a cell of 1.16 nm² by 25 Å, with a dipole correction. Its k-mesh is 2×2 shifted for structures and 3×3 shifted for energies, which are extrapolated from a Gaussian smearing of 0.2 eV. Each energy had a search for lower electronic states. rev-vdW-DF2's also tested for a magnet, and the other methods have spin only where it found one. But r²SCAN+rVV10, which favours magnets, was tried with spin on this layer in any case. In a bond or a structure the slab's atoms are marked (s) and the layer's (l), and z is from the slab's highest atom under the layer alone. Atoms count as bonded within 1.22 times the sum of their covalent radii plus 0.1 Å, and hollows of different stacking aren't told apart. Wavenumbers are with the slab held still, so by the reduced mass the stretch of a bond to one of its atoms is too low, by up to about half where that atom is much the lighter. The layer is held still too, so the stretch of a heavy atom's bond to one of its light atoms can be several times too low. The layer serves as the surface. Its atoms stay near their places in the lowest arrangement found in which all touch the slab, and none of the slab's moves by over about 1.8 Å. Each energy is taken against that layer alone. Whatever the equation names is added to the whole layer. Whether such a layer would form, or last at a process's temperature, isn't tested here.", "the_layer_alone_in_rev-vdW-DF2": {"copies_by_their_bonds": {"Ni to 1 Ni and 3 Si": 6, "Ni to 2 Ni and 3 Si": 3}, "contacts_of_bonding_length_between_copies": {"Ni–Ni": 9}}, "known_errors": ["Against 9 binding energies of H, O and small molecules on Ru, Rh and Ir, derived from measurements, the mean absolute error was 0.33 eV (29% of the mean size) in rev-vdW-DF2, 0.49 (43%) in r²SCAN+rVV10, 0.33 (29%) in optB88-vdW and 0.29 (25%) in RPBE. In rev-vdW-DF2, all of them were too strong. RPBE's error is mostly that of NH₃ and two alkanes, which it binds too weakly or not at all. In rev-vdW-DF2, 7 differences between them of over 0.2 eV (0.61 on average) were 25% off, and 100% had the right sign. So rev-vdW-DF2 missed our pass mark (0.2 eV and 25%, with differences under 50% off and 85% right in sign). Trends between faces are barely tested. No measured case had a halogen, a precursor or a large ligand, or was on Mo or a compound.", "That check is of clean faces. Among spectators only two values were checked, water's binding among O on Ru and CO's barrier to burning among O on Rh (with 0.44 of a layer, against the measured 0.5), and the mean absolute error was 0.18 eV (20% of the mean size) in rev-vdW-DF2, 0.33 (37%) in r²SCAN+rVV10, 0.18 (21%) in optB88-vdW and 0.27 (30%) in RPBE. These are too few for a pass.", "A lower arrangement may exist. A fragment that is no step's reactant has seldom had such a start.", "Of 161 random states and tops on covered faces, a search twice as long from another seed found one lower by over 0.1 eV for 29 (18%), by 1.12 eV at most, and only a higher one for 25. It found one for 1 of the 2 that had none.", "In 14 random cases with no spin in the narrower cells, VASP's r²SCAN+rVV10 gave the saddles' heights over their two ends within 0.008 eV of this program's on average (1.0% of their mean size), and 0.04 eV at worst."], "search": "The learned potential PET-MAD relaxed 32 starts. Another learned potential relaxed the lowest again, with more starts. DFT relaxed 3 of the proposed structures.", "reaction": "I(g) → I*", "its_energy_eV": {"covered": {"rev-vdW-DF2": -3.32, "r²SCAN+rVV10": -3.51, "optB88-vdW": -3.31, "RPBE": -2.79, "range": "0.72 eV, 22% of their mean size (0.20 eV without RPBE)", "signs": "agree"}, "clean": {"rev-vdW-DF2": -2.8, "r²SCAN+rVV10": -2.91, "optB88-vdW": -2.8, "RPBE": -2.33}}, "rise_from_the_clean_face_eV": {"rev-vdW-DF2": -0.52, "r²SCAN+rVV10": -0.6, "optB88-vdW": -0.51, "RPBE": -0.46, "range": "0.14 eV, 27% of their mean size (0.09 eV without RPBE)", "signs": "agree"}, "in_rev-vdW-DF2": {"bonded": "I to 2 Ni", "bonded_on_the_clean_face": "I to 1 Si", "bonds_to_the_slab_Å": {"I1–Ni(l)": [2.53, 2.54]}, "bader_charge_e": -0.28, "work_function_eV": {"the_layer_alone": 4.85, "with_it": 5.01}, "wavenumbers_cm-1": "26 64 130", "structure_Å": "I1 0.00 0.00 2.81; Ni(l) -0.02 1.56 0.80; Ni(l) -0.26 -0.97 0.49"}, "run_times": ["a search for a fragment's layers with the learned potential PET-MAD (117 atoms): 2,787 s on 16 vCPUs (AMD EPYC).", "anneals by molecular dynamics, and relaxations with a learned potential, and not DFT (99 atoms): 106 s on one shared H100.", "relaxations with a learned potential, and not DFT, 2 runs (99 to 100 atoms): 1 to 4 s each on one shared H100.", "rev-vdW-DF2 relaxation of a slab in our DFT code, 7 runs (99 to 100 atoms): 80 to 311 s each on 16 vCPUs (AMD EPYC, Intel Xeon).", "rev-vdW-DF2 single point on a slab in our DFT code, with a search for lower electronic states, 3 runs (99 to 100 atoms): 52 to 416 s each on 16 vCPUs (AMD EPYC, Intel Xeon).", "a search for a fragment's poses with the learned potential PET-MAD (100 atoms): 71 s on 16 vCPUs (Intel Xeon).", "r²SCAN+rVV10 single point on a slab in our DFT code, with a search for lower electronic states, 4 runs (99 to 100 atoms): 136 to 458 s each on 16 vCPUs (AMD EPYC, Intel Xeon).", "optB88-vdW single point on a slab in our DFT code, with a search for lower electronic states, 2 runs (99 to 100 atoms): 61 to 74 s each on 16 vCPUs (AMD EPYC, Intel Xeon).", "RPBE single point on a slab in our DFT code, with a search for lower electronic states, 2 runs (99 to 100 atoms): 68 to 71 s each on 16 vCPUs (AMD EPYC, Intel Xeon).", "rev-vdW-DF2 force constants of an adsorbate by finite differences in our DFT code (100 atoms): 153 s on 16 vCPUs (AMD EPYC)."]}